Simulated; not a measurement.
{"formula": "K2HoPuO6", "space_group": "Fm-3m", "property": "relaxed structure and formation energy", "method": {"name": "r²SCAN", "program": "our DFT code", "known_error": "On compounds of Pa to Cm in our tests, with or without rVV10, it missed over 50 measured formation enthalpies by 0.07 to 0.08 eV per atom and 147 volumes by 2.2% on average."}, "notes": ["A learned potential took the relaxation's first steps, and DFT finished it. No distortion of lower symmetry was looked for, except any that an order of spins or orbitals brings, so the crystal may be unstable against one.", "The values with spin–orbit coupling rest on a further run, with no atom moved and the spins started along c. All the others leave it out.", "The hull is built from a list of measured and predicted phases of these elements, in the same method. Most of those were relaxed by a learned potential and then loosely by DFT, which in a few left the potential's cell as it was.", "The density takes Pu's mass number as 244.", "Our list of phases has no other structure of this formula, so none was compared.", "Ho is calculated as trivalent, with its 4f electrons held in the core, so their moment and levels are left out. Its PAW file is pslibrary's, regenerated with an added f projector that was set by agreement with VASP.", "Holding 4f in the core leaves false steps in formation energy from one lanthanide to the next. In our tests against measurement, and relative to La₂O₃, the sesquioxides in plain r²SCAN are bound too weakly by 0.4 eV for each Pr, 0.25 for Nd and 0.1 for Sm, and too strongly by up to 0.1 for Tb to Er and 0.2 for Tm. Gd's and Lu's, with 4f in the valence, are 0.15 and 0.2 too weak on that scale. The steps are smaller in alloys. The energy above the hull mostly cancels these steps. A frozen 4f shell overstates the lanthanides' contraction. In our r²SCAN tests against measured cells, insulators' volumes were typically 2% too large with Pr or Nd and 1 to 2% too small with Dy to Tm, against 0.5% too large with Y, La or Lu.", "A partly filled 5f shell has several states in r²SCAN, and a calculation can end in one that is up to 0.1 eV per atom above the lowest, with another gap and another ranking of the magnetic orders.", "The moments on plutonium are the spins alone, without the orbital moment, which opposes the spin and is usually as large or larger. The real moments on plutonium, and their order, may be quite different, or they may vanish.", "Plutonium has no stable isotope, so this crystal is radioactive.", "Its gap is called direct or indirect in the zone of the magnetic cell, which is twice as large as the crystal's primitive cell and folds its bands. r²SCAN puts the filled 5f levels of plutonium too high and the empty ones too low, so the real gap may be much wider than r²SCAN's, as it was by 1.5 to 2 eV in our tests of three dioxides.", "The formation energy isn't corrected for spin–orbit coupling.", "With spin–orbit coupling a gap in r²SCAN is usually too narrow, so it needn't be nearer the real one than the gap without.", "Its values with spin–orbit coupling are our DFT code's without it, plus the changes that VASP finds in r²SCAN, since our DFT code can't add it with our PAW files that hold 4f electrons in the core.", "r²SCAN can choose the wrong magnetic order, or give one to a crystal that really has none."], "structure": {"cell": {"a": 8.457}, "sites": [["K", "8c", 0.25, 0.25, 0.25], ["Ho", "4a", 0, 0, 0], ["Pu", "4b", 0.5, 0.5, 0.5], ["O", "24e", 0.2634, 0, 0]], "relaxed_in": "r²SCAN", "before_relaxation": {"source": "a calculated one from the Alexandria database", "space_group": "Fm-3m", "cell": {"a": 8.552}, "sites": [["K", "8c", 0.25, 0.25, 0.25], ["Ho", "4a", 0, 0, 0], ["Pu", "4b", 0.5, 0.5, 0.5], ["O", "24e", 0.2634, 0, 0]]}}, "values": {"formation_energy_eV_per_atom": -2.753, "energy_above_hull_meV_per_atom": 0, "band_gap_eV": 2.11, "gap_is_direct": false, "least_direct_gap_eV": 2.13, "density_g_per_cm3": 6.4, "volume_Å3_per_atom": 15.12, "magnetic_order_without_4f_moments": "antiferromagnetic", "kind_of_order_is_decided_in_this_method": true, "net_moment_without_4f_moments_μB_per_formula_unit": 0.0, "band_gap_with_spin_orbit_eV": 1.62, "dimensions_of_bonding": 3, "is_polar": false, "nearest_neighbours_Å": {"Pu–O": 2.0, "Ho–O": 2.23, "K–O": 2.99}, "neighbours": {"K": "12 O at 2.99 Å [KO₁₂ cuboctahedron]", "Ho": "6 O at 2.23 Å [HoO₆ octahedron]", "Pu": "6 O at 2.00 Å [PuO₆ octahedron]", "O": "1 Pu at 2.00 Å, 1 Ho at 2.23 Å and 4 K at 2.99 Å"}, "shortest_distances_of_other_pairs_Å": {"K–Ho": 3.66, "K–Pu": 3.66}, "lowest_mixture_of_other_formulas": [{"formula": "K2PuO4", "space_group": "I4/mmm", "share_of_atoms": 0.583, "formation_energy_eV_per_atom": -2.475, "structure_is_from": "the Materials Project"}, {"formula": "Ho6PuO12", "space_group": "R-3", "share_of_atoms": 0.317, "formation_energy_eV_per_atom": -3.743, "structure_is_from": "Alexandria"}, {"formula": "KO2", "space_group": "P2_1/c", "share_of_atoms": 0.1, "formation_energy_eV_per_atom": -0.941, "structure_is_from": "the Materials Project"}], "energy_above_that_mixture_meV_per_atom": -30}, "notes_on_the_results": {"notes": ["Through its 6 O, Ho shares corners with 6 Pu. Through its 6 O, Pu shares corners with 6 Ho. That count leaves out K.", "The formation energy is relative to bcc K, hcp Ho (taken without spin, though weak 5d moments would lower that metal by about 20 meV per atom in r²SCAN with 4f frozen), distorted δ-Pu (not its usual form, antiferromagnetic in r²SCAN, unlike the real metal) and O₂ molecules.", "In VASP's r²SCAN, the gap with spin–orbit coupling is 1.62 eV, against 2.12 eV without it. Its band edges weren't searched for again with spin–orbit coupling, so its gap with that may be too wide."]}, "run_times": {"relaxation_and_ground_state": ["The learned potential PET-OMat, first guess at the structure, which DFT may not use (10 atoms): 14 s on 4 vCPUs (AMD EPYC).", "Our DFT code, r²SCAN single point, 8 runs: from 2 s (10 atoms, 4×4×4 k-mesh, light settings) to 10 s (10 atoms, 8×8×8 k-mesh, spin-polarised) on 4 vCPUs (AMD EPYC), summing to 55 s.", "Our DFT code, r²SCAN single point, 3 runs (20 atoms, spin-polarised): from 8 s (32 k-points, light settings) to 48 s (256 k-points) on 16 vCPUs, summing to 69 s.", "Our DFT code, r²SCAN relaxation (10 atoms, 4×4×4 k-mesh, spin-polarised, 3 steps): 8 s on 4 vCPUs (AMD EPYC).", "Our DFT code, r²SCAN single point with band energies, 2 runs (20 atoms, 256 k-points, spin-polarised): 35 s (bands at 39 k-points) and 38 s (bands at 40 k-points) on 16 vCPUs (Intel Xeon)."]}}